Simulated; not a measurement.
{"formula": "LaAg2BiO2Se2", "space_group": "P4mm", "property": "electronic permittivity and Born charges", "method": {"name": "HSE06 perturbation theory, with the ions held, on the structure from r²SCAN", "program": "dft", "known_error": "In our tests of HSE06 on 19 crystals without moments, the electronic permittivity was typically 2% from the measured one, and at worst 35% too low."}, "notes": ["The indices and the reflectance, at normal incidence, hold well below the gap and above the vibrations, and the polarisability is by Clausius and Mossotti's relation. A single permittivity is a mean over directions, and the single index and the reflectance follow from the mean electronic permittivity. The principal indices are listed lowest first, and the birefringence is their spread.", "Tensors have x along a and y in the plane of a and b, and a Born tensor is that of the atom at its site's listed position, with a row for each direction of the field. An element's sites are numbered in the structure's order.", "The structure's stability wasn't tested in HSE06.", "The remaining notes are on the crystal's structure and ground state.", "The ground state's two gaps alone don't show whether spin–orbit coupling has inverted the bands.", "r²SCAN puts Cu's and Ag's filled d levels too high, so such a compound's gap is typically 0.6 to 1.1 eV too narrow, and can close.", "With spin–orbit coupling a gap in r²SCAN is usually too narrow, unless the bands are inverted, so it needn't be nearer the real one than the gap without."], "caution": "Some of these results are doubtful; see the notes after them.", "structure": {"cell": {"a": 4.066, "c": 9.49}, "sites": [["Ag", "2c", 0.5, 0, 0], ["La", "1a", 0, 0, 0.3693], ["Bi", "1b", 0.5, 0.5, 0.6255], ["O", "2c", 0.5, 0, 0.5044], ["Se", "1a", 0, 0, 0.8064], ["Se", "1b", 0.5, 0.5, 0.204]], "relaxed_in": "r²SCAN", "starting_structure": "a calculated one from the Open Quantum Materials Database"}, "values": {"electronic_permittivity": 8.25, "refractive_index": 2.87, "principal_refractive_indices": [2.767, 2.924, 2.924], "birefringence": 0.157, "reflectance_below_the_gap": 0.234, "electronic_polarisability_Å3_per_formula_unit": 26.5, "electronic_permittivity_tensor": [[8.55, 0, 0], [0, 8.55, 0], [0, 0, 7.66]], "born_charges_e": [{"site": "Ag", "mean": 1.16, "tensor": [[1.27, 0, 0], [0, 1.08, 0], [0, 0, 1.14]]}, {"site": "La", "mean": 4.75, "tensor": [[4.44, 0, 0], [0, 4.44, 0], [0, 0, 5.37]]}, {"site": "Bi", "mean": 5.78, "tensor": [[6.44, 0, 0], [0, 6.44, 0], [0, 0, 4.45]]}, {"site": "O", "mean": -3.64, "tensor": [[-3.01, 0, 0], [0, -4.32, 0], [0, 0, -3.6]]}, {"site": "Se1", "mean": -2.88, "tensor": [[-3.15, 0, 0], [0, -3.15, 0], [0, 0, -2.34]]}, {"site": "Se2", "mean": -2.69, "tensor": [[-2.75, 0, 0], [0, -2.75, 0], [0, 0, -2.55]]}]}, "ground_state": {"method": "r²SCAN", "program": "dft", "energy_above_hull_meV_per_atom": 11, "magnetic_order": "none"}, "notes_on_the_results": {"notes": ["Those differ slightly, which adds to the error of any difference between the runs, and can by itself fail a check.", "The field's k-mesh was a little too coarse. So HSE06's response is corrected by two thirds of the change that r²SCAN shows from that mesh to a converged one, since HSE06's electronic permittivity changed by about that share in our tests. Uncorrected, the mean electronic permittivity is 8.01.", "Where the gap without exact exchange is narrow or closed, as it is here, HSE06's electronic permittivity can be far off. In our test on PbS, as HSE06 relaxed it, it was 24% too low.", "Spin–orbit coupling may invert the bands, and these values, which leave it out, could then be far off.", "The remaining notes are on the crystal's structure and ground state.", "In a separate calculation of its elastic constants at 0 K, a strain lowered the structure's energy, so it came out mechanically unstable. These values are for it undistorted."]}, "run_times": {"this_property": ["HSE06 single point (8 atoms, 64 k-points): 12 s on 16 vCPUs (AMD EPYC).", "HSE06 DFPT permittivity and Born charges with their ground state (8 atoms, 64 k-points): 6.2 min on 16 vCPUs (AMD EPYC).", "r²SCAN DFPT permittivity and Born charges with their ground state (8 atoms, 64 k-points): 1.7 min on 4 vCPUs (AMD EPYC).", "r²SCAN DFPT permittivity and Born charges with their ground state (8 atoms, 144 k-points, 486-point k-mesh for the density and further k-points of its own for the field's response): 64 s on 16 vCPUs (AMD EPYC).", "Together these used 2.1 vCPU-hours."]}}